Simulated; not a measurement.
{"formula": "La2MgMnO6", "space_group": "R-3", "property": "band gap and magnetic moments under pressure", "method": {"name": "r²SCAN+U (U = 1.7 eV on Mn), from cells of slightly less and more volume with the shape and atoms relaxed, at 0 K", "program": "dft", "known_error": "In our tests of r²SCAN on nine mostly stiff crystals without moments, the gap's dE/d ln V was on average 1.0 eV from the measured one and its dE/dP 7 meV per GPa, though a soft crystal's error per GPa can be many times that, and those tests say nothing of a magnet's slopes."}, "notes": ["The remaining notes are on the crystal's structure and ground state.", "In our tests on oxides, the gap in r²SCAN with a U missed measured ones by 0.5 eV on average, and was about as often too wide as too narrow.", "r²SCAN+U can choose the wrong magnetic order, or give one to a crystal that really has none."], "caution": "Some of these results are doubtful; see the notes after them.", "structure": {"cell": {"a": 5.517, "c": 13.282}, "sites": [["La", "6c", 0, 0, 0.2505], ["Mg", "3a", 0, 0, 0], ["Mn", "3b", 0, 0, 0.5], ["O", "18f", 0.0138, 0.4483, 0.2479]], "relaxed_in": "r²SCAN+U (U = 1.7 eV on Mn)", "starting_structure": "a calculated one from the Materials Project"}, "values": {"gap_slope_with_pressure_meV_per_GPa": null, "gap_slope_with_log_volume_eV": null, "least_direct_gap_slope_with_log_volume_eV": null, "log_moment_slope_with_log_volume": null, "hydrostatic_bulk_modulus_GPa": null}, "ground_state": {"method": "r²SCAN+U", "program": "dft", "energy_above_hull_meV_per_atom": 0, "band_gap_eV": 2.94, "magnetic_order": "antiferromagnetic"}, "notes_on_the_results": {"notes": ["Under pressure the cell's shape doesn't follow smoothly, so the numbers that follow may be far off, and don't count as results. With 2% less and more volume (steps of 0.02 in ln V), and the shape and atoms relaxed, in the same magnetic order, the pressure changes by +4.29 and −3.39 GPa, which is a bulk modulus of 192 GPa. Each 1% of volume changes a by 0.19% and c by 0.63%. The r²SCAN+U gap changes by +68 meV when squeezed and by −72 meV when stretched, so dE/d ln V is −3.50 eV and dE/dP is 18.3 meV per GPa. The least direct gap changes by +86 meV when squeezed and by −127 meV when stretched. Those make no single slope. The squeezed side alone gives a dE/d ln V of −4.30 eV and the stretched side −6.37, and neither counts as a result. The integral of the spin density's size, which is 0.34 μB per atom, changes by −0.69% when squeezed and by +0.76% when stretched, so d ln m/d ln V is 0.36.", "Its elastic constants didn't settle whether the structure is mechanically stable, and these results are for it with its symmetry kept."]}, "run_times": {"this_property": ["r²SCAN+U relaxation in a fixed cell, 11 runs (20 atoms, 168 k-points, spin-polarised): from 36 s (5 steps) to 97 s (10 steps) on 16 vCPUs (AMD EPYC), summing to 10 min.", "r²SCAN+U single point with band energies, 3 runs (20 atoms, 168 k-points, spin-polarised): from 20 s (bands at 63 k-points) to 32 s (bands at 95 k-points) on 16 vCPUs (AMD EPYC), summing to 83 s.", "Together these used 3.1 vCPU-hours."]}}